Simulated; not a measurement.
{"formula": "Zr3CuAl3Ge2", "space_group": "P-62m", "property": "Bader charges", "method": {"name": "r²SCAN, with Bader's analysis of the density", "program": "our DFT code", "known_error": "In our tests on over 100 crystals, our DFT code's and VASP's mean charges of an element differed by 0.01 e in the median, and by about 0.3 e at most, in perchlorates, where our DFT code's match a calculation with all the electrons."}, "notes": ["A Bader charge is not an oxidation state: in a salt it's usually smaller, and in an alloy it also counts how the atoms share the space.", "Our own script averages the atoms' charges, and gives any maximum of the density on a bond between two like atoms of a non-metal or metalloid to those atoms.", "Electrons between the atoms, as in an electride, count as an atom's unless the density has a maximum there."], "structure": {"cell": {"a": 6.803, "c": 3.825}, "sites": [["Zr", "3f", 0.3901, 0, 0], ["Cu", "1a", 0, 0, 0], ["Al", "3g", 0.7578, 0, 0.5], ["Ge", "2d", "1/3", "2/3", 0.5]], "relaxed_in": "r²SCAN", "starting_structure": "a calculated one from the Alexandria database"}, "values": {"mean_charges_e": {"Zr": 1.32, "Cu": -2.51, "Al": 1.03, "Ge": -2.27}, "mean_basin_volumes_Å3": {"Zr": 15.4, "Cu": 22.1, "Al": 11.0, "Ge": 26.0}}, "ground_state": {"method": "r²SCAN", "program": "our DFT code", "energy_above_hull_meV_per_atom": 13, "magnetic_order": "none"}, "run_times": {"this_property": ["Our DFT code, r²SCAN single point with Bader charges (9 atoms, 832 k-points): 30 s on 4 vCPUs (AMD EPYC)."]}}